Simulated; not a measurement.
{"formula": "Co2PdSe4", "space_group": "Fd-3m", "property": "electric field gradients and quadrupole couplings", "method": {"name": "r²SCAN", "program": "dft", "known_error": "In our tests on 74 crystals, 83 quadrupole couplings of various elements lay typically 10% from the measured ones, and within 25% four times in five, though small ones can be far off."}, "notes": ["The gradients are for atoms at rest. Vzz is the tensor's principal value of largest size. A coupling is the size of eQVzz/h, for the isotope's tabulated quadrupole moment Q (Stone, IAEA, INDC(NDS)-0833, 2021)."], "caution": "Some of these results are doubtful; see the notes after them.", "values": {"sites": {"Co": {"Vzz_1e21_V_per_m2": -1.11, "asymmetry": 0.0, "Vzz_axis": "along ⟨111⟩", "isotope": "59Co", "quadrupole_coupling_size_MHz": 11.2, "highest_NQR_line_MHz": 2.41}, "Pd": {"Vzz_1e21_V_per_m2": 0.0}, "Se": {"Vzz_1e21_V_per_m2": 6.69, "asymmetry": 0.0}}}, "structure": {"origin_choice": 2, "cell": {"a": 10.06}, "sites": [["Co", "16c", 0, 0, 0], ["Pd", "8b", 0.375, 0.375, 0.375], ["Se", "32e", 0.2353, 0.2353, 0.2353]], "relaxed_in": "r²SCAN", "starting_structure": "a calculated one from the Alexandria database"}, "ground_state": {"method": "r²SCAN", "program": "dft", "energy_above_hull_meV_per_atom": 8, "magnetic_order": "none"}, "notes_on_the_results": {"notes": ["Among the atoms of Co, Vzz lies along 4 different directions.", "By Löwdin's projections, Co's d orbitals hold 7.85 electrons, and dxy + dx²−y² − (dxz + dyz)/2 − dz² is +0.01, with z along the axis of Vzz. These counts move charge from anions to cations, so they compare only between sites with like neighbours, and to about 0.03 electron. A positive imbalance makes Vzz more positive, but uneven p orbitals, which aren't counted, often outweigh it.", "At Se, a coarser mesh of k-points may change the gradient by up to a quarter, or by 0.04 × 10²¹ V/m² where it is small.", "The remaining notes are on the crystal's structure and ground state.", "Learned potentials relaxed some other structures of this formula and put them higher, and DFT didn't calculate them, so one may still be lower."]}, "run_times": {"this_property": ["r²SCAN single point with electric field gradients, 2 runs (14 atoms): 14 s (7×7×7 k-mesh) and 24 s (9×9×9 k-mesh) on 4 vCPUs (AMD EPYC).", "r²SCAN single point (14 atoms, 7×7×7 k-mesh): 24 s on 4 vCPUs (AMD EPYC).", "Together these used 4.1 vCPU-minutes."]}}